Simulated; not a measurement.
{"material": "amorphous Sn₇₅Ga₁₇In₈ oxide", "family": "amorphous oxide semiconductors", "design": {"base": "Sn", "second": "In", "second_percent": 8, "third": "Ga", "third_percent": 17, "fourth": null, "fourth_percent": 0}, "nominal_atomic_percent": {"Ga": 5.91, "In": 2.78, "O": 65.22, "Sn": 26.09}, "method": "One cell of this glass, which learned potentials quenched from the melt and DFT then relaxed. One cell's values scatter about the glass's. Springs kept the hot anions from pairing. So fast a quench leaves more disorder than a real glass has, and the composition may really crystallise or unmix. VASP then calculated the cells in r²SCAN+rVV10 at one k-point, without spin. A cell counts as relaxed if no force is over 0.15 eV/Å. A learned potential proposes how the ions follow a strain or a field, and directions in which it slides are pinned. That can leave one cell's modulus a fifth too high. The moduli are Voigt's averages, an upper bound. Neighbours are counted within 1.32 times the cation's usual distance to its three nearest anions, and their means are over the cations. The mean bond length averages each kind of bond's median. The formation energy is from the elements' crystals and molecules, whose runs had their own cutoff and k-meshes, with no correction. The electrons' responses are plain r²SCAN's. ε∞ is from our DFT code, by perturbation theory on a 3×3×3 mesh, with the cells as VASP had relaxed them. The ions' part of κ is VASP's, with Born charges from a finite field at one k-point. The spectrum is VASP's, of independent electrons on a 3×3×3 mesh, with the empty bands raised by HSE06's shift. Tauc's line is fitted where α is 30,000 to 200,000 per cm, and no gap is given where it ends well below the cells' lowest transitions. The index is at 633 nm, from our DFT code's ε∞, with that spectrum's dispersion.", "check_against_measurements": {"summary": "Against measurements on dense films and bulk glasses of oxides and oxynitrides, this method's mean error, and its root-mean-square error in a change, were: density 1% low and 5% (45 cases); Young's modulus 18% low and 21% (29 cases); index 1% high and 3% (34 cases); dielectric constant κ 3% low and 37% (76 cases); Tauc gap 13% low and 23% (31 cases, and 1 with no value). Over amorphous materials of all sorts, they were 1% high and 2% for 50 bond lengths, and 1% high and 13% for 53 coordination numbers. No formation energy or thermal conductivity was compared. Those cases had ε∞ from VASP's finite field at one k-point, so the index and κ with our DFT code's ε∞ haven't been compared with measurements.", "properties": {"density": {"bar": "met", "least_change_taken_as_resolved": "12%"}, "Young's modulus": {"bar": "missed, with an error in a change of 21% (23% among films), against a bar of 11% and 64% for predicting no change", "least_change_taken_as_resolved": "26%"}, "refractive index": {"bar": "missed, with an error in a change of 4.1% among films, against a bar of 3.5% and 19% for predicting no change", "least_change_taken_as_resolved": "7%"}, "dielectric constant κ": {"bar": "missed, with an error in a change of 37% (45% among films), against a bar of 15% and 90% for predicting no change", "least_change_taken_as_resolved": "57%"}, "mean bond length": {"bar": "missed, with an error in a change of 2.7% among films, against a bar of 2% and 22% for predicting no change", "least_change_taken_as_resolved": "4%"}, "mean coordination number": {"bar": "missed, with an error in a change of 13% (15% among films), against a bar of 10% and 69% for predicting no change", "least_change_taken_as_resolved": "17%"}}}, "atoms_in_the_cell": {"Ga": 6, "In": 2, "O": 64, "Sn": 26}, "density_g_per_cm3": 6.484, "youngs_modulus_gpa": 147.409, "mean_coordination": 5.706, "mean_bond_length_angstrom": 2.052, "formation_energy_ev_per_atom": -1.801, "static_dielectric_constant": 13.775, "refractive_index": 2.13, "tauc_gap_ev": 2.219, "bulk_modulus_gpa": 131.078, "shear_modulus_gpa": 56.153, "electronic_dielectric_constant": 4.286, "hse06_gap_between_levels_at_gamma_ev": 2.071, "failures": [], "structure_from_the_learned_potential": {"cubic_cell_side_angstrom": 10.697, "positions_angstrom": {"Ga": [[10.26, 5.154, 1.349], [6.859, 6.37, 6.858], [4.863, 2.663, 10.567], [1.346, 10.348, 6.549], [8.188, 6.235, 3.826], [2.944, 9.774, 3.75]], "In": [[0.156, 1.631, 8.758], [1.722, 2.818, 2.799]], "O": [[0.137, 8.801, 6.734], [8.994, 8.887, 1.85], [7.845, 5.48, 5.448], [2.582, 6.675, 6.204], [2.735, 4.042, 6.128], [7.605, 2.832, 1.891], [5.978, 9.32, 2.004], [4.591, 1.493, 6.472], [6.143, 0.571, 3.851], [8.663, 5.263, 2.382], [3.137, 10.361, 1.994], [2.398, 4.8, 2.858], [10.226, 9.994, 4.399], [8.056, 5.261, 7.961], [5.602, 0.778, 9.77], [6.557, 3.333, 10.21], [5.048, 1.587, 1.407], [0.164, 6.096, 7.678], [1.719, 8.298, 3.874], [2.114, 0.232, 4.921], [0.921, 2.555, 4.85], [5.649, 10.14, 7.406], [3.947, 6.652, 3.523], [0.093, 10.529, 9.949], [5.635, 5.829, 0.477], [10.519, 7.751, 9.845], [0.841, 3.556, 8.199], [3.575, 3.877, 0.606], [6.656, 6.763, 2.997], [3.366, 6.94, 0.897], [5.806, 4.567, 7.096], [10.613, 3.483, 1.962], [10.559, 0.739, 6.894], [2.512, 7.658, 9.373], [5.243, 8.808, 10.087], [9.267, 2.239, 10.094], [5.687, 7.086, 8.278], [0.596, 1.044, 2.089], [7.325, 8.997, 4.441], [1.045, 5.244, 10.616], [3.231, 10.57, 10.11], [8.957, 5.172, 10.65], [8.178, 0.347, 0.903], [8.081, 10.327, 9.065], [8.846, 1.184, 3.375], [8.288, 0.176, 5.943], [2.632, 9.394, 7.441], [3.667, 2.385, 3.748], [6.714, 2.675, 5.03], [5.37, 6.772, 5.776], [9.507, 7.474, 4.322], [5.683, 4.286, 2.561], [7.234, 2.043, 7.59], [1.442, 2.12, 10.416], [9.485, 3.184, 6.124], [0.435, 6.672, 2.067], [3.819, 2.537, 9.053], [8.009, 7.826, 9.809], [4.403, 9.339, 4.66], [0.431, 5.422, 4.788], [0.973, 9.025, 1.223], [7.894, 8.003, 7.092], [2.227, 1.24, 7.413], [3.51, 5.346, 8.751]], "Sn": [[7.22, 4.658, 1.044], [9.015, 8.931, 5.694], [4.82, 10.319, 0.753], [2.06, 6.326, 4.174], [9.227, 9.363, 10.526], [3.954, 0.539, 8.267], [10.627, 8.527, 2.971], [1.438, 7.222, 0.332], [1.526, 7.675, 7.639], [7.565, 3.75, 6.518], [4.102, 5.433, 6.778], [2.88, 2.049, 5.589], [0.527, 4.331, 6.387], [6.391, 0.788, 5.948], [5.53, 7.897, 4.076], [9.289, 6.322, 9.049], [1.621, 0.191, 0.587], [9.861, 1.334, 5.113], [4.137, 5.367, 1.939], [7.596, 10.196, 2.8], [9.403, 1.942, 1.524], [2.292, 3.844, 9.668], [6.684, 8.876, 8.6], [5.794, 2.404, 3.151], [7.462, 1.57, 9.537], [4.471, 6.911, 9.852]]}}, "structure_relaxed_by_dft": {"cubic_cell_side_angstrom": 10.681, "positions_angstrom": {"Ga": [[10.262, 5.143, 1.351], [6.848, 6.356, 6.849], [4.864, 2.668, 10.546], [1.341, 10.338, 6.533], [8.185, 6.234, 3.819], [2.954, 9.768, 3.749]], "In": [[0.162, 1.63, 8.742], [1.726, 2.798, 2.786]], "O": [[0.131, 8.788, 6.737], [8.988, 8.874, 1.847], [7.833, 5.468, 5.438], [2.557, 6.659, 6.182], [2.731, 4.045, 6.101], [7.594, 2.828, 1.884], [5.954, 9.299, 2.009], [4.579, 1.489, 6.468], [6.136, 0.563, 3.844], [8.66, 5.257, 2.377], [3.137, 10.354, 1.989], [2.403, 4.775, 2.863], [10.232, 9.992, 4.409], [8.037, 5.236, 7.957], [5.598, 0.766, 9.754], [6.563, 3.334, 10.189], [5.046, 1.582, 1.407], [0.16, 6.092, 7.663], [1.718, 8.301, 3.885], [2.112, 0.247, 4.909], [0.912, 2.56, 4.844], [5.634, 10.113, 7.397], [3.927, 6.663, 3.512], [0.096, 10.51, 9.929], [5.628, 5.82, 0.464], [10.499, 7.741, 9.845], [0.843, 3.556, 8.184], [3.573, 3.885, 0.604], [6.642, 6.75, 2.987], [3.359, 6.937, 0.904], [5.779, 4.538, 7.062], [10.602, 3.468, 1.974], [10.521, 0.734, 6.89], [2.507, 7.648, 9.359], [5.235, 8.788, 10.085], [9.262, 2.232, 10.083], [5.681, 7.071, 8.267], [0.581, 1.014, 2.091], [7.324, 8.968, 4.438], [1.051, 5.24, 10.607], [3.22, 10.547, 10.088], [8.957, 5.153, 10.621], [8.145, 0.34, 0.889], [8.078, 10.307, 9.04], [8.828, 1.171, 3.364], [8.268, 0.174, 5.929], [2.648, 9.382, 7.421], [3.673, 2.376, 3.739], [6.71, 2.666, 5.02], [5.35, 6.77, 5.766], [9.508, 7.473, 4.32], [5.673, 4.281, 2.559], [7.227, 2.032, 7.577], [1.444, 2.121, 10.423], [9.463, 3.18, 6.115], [0.46, 6.662, 2.097], [3.807, 2.528, 9.035], [7.992, 7.81, 9.808], [4.414, 9.347, 4.677], [0.407, 5.409, 4.764], [0.975, 9.018, 1.225], [7.896, 7.987, 7.095], [2.21, 1.246, 7.409], [3.501, 5.345, 8.726]], "Sn": [[7.216, 4.66, 1.04], [9.009, 8.921, 5.697], [4.813, 10.311, 0.749], [2.029, 6.318, 4.142], [9.215, 9.35, 10.508], [3.939, 0.522, 8.249], [10.618, 8.539, 2.974], [1.437, 7.219, 0.34], [1.531, 7.668, 7.622], [7.546, 3.742, 6.511], [4.09, 5.432, 6.757], [2.879, 2.056, 5.581], [0.518, 4.322, 6.365], [6.372, 0.778, 5.94], [5.517, 7.891, 4.066], [9.272, 6.315, 9.029], [1.619, 0.194, 0.582], [9.839, 1.339, 5.104], [4.135, 5.366, 1.944], [7.581, 10.171, 2.796], [9.39, 1.933, 1.524], [2.29, 3.84, 9.653], [6.673, 8.861, 8.592], [5.791, 2.402, 3.149], [7.456, 1.566, 9.521], [4.461, 6.897, 9.839]]}}, "run_times": ["r²SCAN response to a field in our DFT code, 4 runs (98 to 103 atoms): 29 to 32 s each on one H100."]}